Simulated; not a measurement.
{"series": "Al0.83Sc0.17N with 3n O on anion sites and n cation vacancies, in a cell of 48 formula units, stress-free", "what_changes": "the number n", "about": "These values are gathered from the members' own records, and the series may have further members that aren't given here. A pair of members is compared in the methods that have both. The methods disagree on it if two put it in opposite orders, each by more than any stated margin, and it's otherwise too close to tell if one is within that margin. Signs are counted likewise. A percentage is null where the mean size is within the margin. Agreement between methods doesn't show that they're right.", "quantities": [{"quantity": "the rock salt phase's energy over the wurtzite phase's, in meV per formula unit", "methods_and_checks": ["DFT, from structures that the learned potential PET-MAD proposed. Each semilocal functional has its own relaxations, and any other method is a single point on those of r²SCAN+rVV10. Rock salt's cations are always quasi-random. The nearest checks against measurements follow, for r²SCAN+rVV10. The dopant's share past which rock salt is lower than wurtzite, against where it first appears in films: 33% off on 4 values (mark 25%). This missed our marks. It's 49% against 35 to 40% in AlScN, 37% against 58% in ZnMgO, and 19% against 30% in AlCrN."], "members": [{"member": "n = 0 (Al40Sc8N48)", "r²SCAN+rVV10": 206.4, "r²SCAN": 250.1, "PBEsol": 118.4, "LDA": 99.6, "HSE06": 204.3}, {"member": "n = 1 (Al39Sc8N45O3)", "r²SCAN+rVV10": 186.5, "r²SCAN": 229.5, "PBEsol": 104.4, "LDA": 83.9, "HSE06": 188.6}, {"member": "n = 2 (Al38Sc8N42O6)", "r²SCAN+rVV10": 184.3, "r²SCAN": 227.3, "PBEsol": 106.4, "LDA": 84.0, "HSE06": 192.2}], "agreement": {"margin": 2.0, "all methods": {"on_each_member's_sign": {"agree": 3, "disagree": 0}, "on_each_pair's_order": {"agree": 2, "disagree": 1}}, "r²SCAN against r²SCAN+rVV10": {"on_each_member's_sign": {"agree": 3, "disagree": 0}, "on_each_pair's_order": {"agree": 3, "disagree": 0}, "mean_difference": 43.2, "mean_absolute_difference_as_percent_of_the_mean_size": 22.5, "mean_absolute_difference_in_changes_between_members_as_percent_of_their_mean_size": 3.2}, "PBEsol against r²SCAN+rVV10": {"on_each_member's_sign": {"agree": 3, "disagree": 0}, "on_each_pair's_order": {"agree": 2, "disagree": 0, "too_close_to_tell": 1}, "mean_difference": -82.7, "mean_absolute_difference_as_percent_of_the_mean_size": 43.0, "mean_absolute_difference_in_changes_between_members_as_percent_of_their_mean_size": 45.7}, "LDA against r²SCAN+rVV10": {"on_each_member's_sign": {"agree": 3, "disagree": 0}, "on_each_pair's_order": {"agree": 2, "disagree": 0, "too_close_to_tell": 1}, "mean_difference": -103.0, "mean_absolute_difference_as_percent_of_the_mean_size": 53.7, "mean_absolute_difference_in_changes_between_members_as_percent_of_their_mean_size": 29.4}, "HSE06 against r²SCAN+rVV10": {"on_each_member's_sign": {"agree": 3, "disagree": 0}, "on_each_pair's_order": {"agree": 2, "disagree": 1}, "mean_difference": 2.63, "mean_absolute_difference_as_percent_of_the_mean_size": 2.1, "mean_absolute_difference_in_changes_between_members_as_percent_of_their_mean_size": 45.2}}}, {"quantity": "the wurtzite phase's gap, in eV", "methods_and_checks": ["DFT, from structures that the learned potential PET-MAD proposed. Each semilocal functional has its own relaxations, and any other method is a single point on those of r²SCAN+rVV10. The gap counts a defect's level. The nearest checks against measurements follow. The HSE06 gap, against AlScN, AlBN, AlYN and ZnMgO films: 12% off on 13 values (mark 10%); the changes are 39% off; 7 of 8 go the right way. This missed our marks."], "members": [{"member": "n = 0 (Al40Sc8N48)", "r²SCAN+rVV10": 4.26, "r²SCAN": 4.28, "PBEsol": 3.74, "LDA": 3.73, "HSE06": 5.16}, {"member": "n = 1 (Al39Sc8N45O3)", "r²SCAN+rVV10": 3.99, "r²SCAN": 4.0, "PBEsol": 3.53, "LDA": 3.52, "HSE06": 4.92}, {"member": "n = 2 (Al38Sc8N42O6)", "r²SCAN+rVV10": 3.49, "r²SCAN": 3.5, "PBEsol": 3.07, "LDA": 3.06, "HSE06": 4.43}], "agreement": {"margin": 0.03, "all methods": {"on_each_member's_sign": {"agree": 3, "disagree": 0}, "on_each_pair's_order": {"agree": 3, "disagree": 0}}, "r²SCAN against r²SCAN+rVV10": {"on_each_member's_sign": {"agree": 3, "disagree": 0}, "on_each_pair's_order": {"agree": 3, "disagree": 0}, "mean_difference": 0.0133, "mean_absolute_difference_as_percent_of_the_mean_size": 0.3, "mean_absolute_difference_in_changes_between_members_as_percent_of_their_mean_size": 1.3}, "PBEsol against r²SCAN+rVV10": {"on_each_member's_sign": {"agree": 3, "disagree": 0}, "on_each_pair's_order": {"agree": 3, "disagree": 0}, "mean_difference": -0.467, "mean_absolute_difference_as_percent_of_the_mean_size": 11.9, "mean_absolute_difference_in_changes_between_members_as_percent_of_their_mean_size": 13.0}, "LDA against r²SCAN+rVV10": {"on_each_member's_sign": {"agree": 3, "disagree": 0}, "on_each_pair's_order": {"agree": 3, "disagree": 0}, "mean_difference": -0.477, "mean_absolute_difference_as_percent_of_the_mean_size": 12.2, "mean_absolute_difference_in_changes_between_members_as_percent_of_their_mean_size": 13.0}, "HSE06 against r²SCAN+rVV10": {"on_each_member's_sign": {"agree": 3, "disagree": 0}, "on_each_pair's_order": {"agree": 3, "disagree": 0}, "mean_difference": 0.923, "mean_absolute_difference_as_percent_of_the_mean_size": 23.6, "mean_absolute_difference_in_changes_between_members_as_percent_of_their_mean_size": 5.2}}}]}